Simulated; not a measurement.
{"formula": "Cu2GaSeS2", "space_group": "Cc", "property": "electric field gradients and quadrupole couplings", "method": {"name": "r²SCAN", "program": "dft", "known_error": "In our tests on 74 crystals, 83 quadrupole couplings of various elements lay typically 10% from the measured ones, and within 25% four times in five, though small ones can be far off."}, "caution": "Some of these results are doubtful; see the notes after them.", "values": {"sites": null}, "structure": {"cell": {"a": 6.576, "b": 11.337, "c": 6.534, "beta": 109.26}, "sites": [["Cu", "4a", 0, 0.0822, 0], ["Cu", "4a", 0.0356, 0.2401, 0.5024], ["Ga", "4a", 0.0379, 0.4084, 0.0232], ["Se", "4a", 0.3942, 0.0871, 0.1303], ["S", "4a", 0.3989, 0.2535, 0.6363], ["S", "4a", 0.4035, 0.416, 0.1353]], "relaxed_in": "r²SCAN", "starting_structure": "a calculated one from the Open Quantum Materials Database"}, "ground_state": {"method": "r²SCAN", "program": "dft", "energy_above_hull_meV_per_atom": 1, "magnetic_order": "none"}, "notes_on_the_results": {"notes": ["The gradients are for atoms at rest. Vzz is the tensor's principal value of largest size, in 10²¹ V/m², and η its asymmetry. C_Q is the size of eQVzz/h, for ⁶³Cu, which has spin 3/2 and Q = −220 mb (Stone, IAEA, INDC(NDS)-0833, 2021). A site's number counts its element's sites in the structure's order. None is given as a value, since a gradient at Cu didn't settle.", "The gradient at Cu1 didn't settle, since its Vzz of about +0.31 changes by 0.10 on a coarser mesh of k-points.", "At Cu2, Vzz = −0.78 at 26° to its shortest bond (to S) and η = 0.74, so ⁶³Cu has C_Q = 4.14 MHz and its NQR line at 2.25 MHz. A coarser mesh of k-points changes it by 16%.", "By Löwdin's projections, Cu2's d orbitals hold 9.68 electrons, and dxy + dx²−y² − (dxz + dyz)/2 − dz² is +0.02, with z along the axis of Vzz. These counts move charge from anions to cations, so they compare only between sites with like neighbours, and to about 0.03 electron. A positive imbalance makes Vzz more positive, but uneven p orbitals, which aren't counted, often outweigh it.", "Vzz at other sites: Ga −3.03 (with η = 0.83, so of unsure sign), Se −13.9, S1 +5.35, S2 +5.27.", "At another element's site that isn't called unsure, a coarser mesh of k-points may change the gradient by up to a quarter, or by 0.04 × 10²¹ V/m² where it is small."]}, "run_times": {"this_property": ["r²SCAN single point with electric field gradients, 2 runs (12 atoms): 28 s (448 k-points) and 53 s (864 k-points) on 16 vCPUs (AMD EPYC).", "r²SCAN single point (12 atoms, 448 k-points): 42 s on 16 vCPUs (AMD EPYC).", "Together these used 33 vCPU-minutes."]}}